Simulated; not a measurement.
{"formula": "SrGa4O7", "space_group": "C2/c", "property": "band gap under pressure", "method": {"name": "r²SCAN, from cells of slightly less and more volume with the shape and atoms relaxed, at 0 K", "program": "dft", "known_error": "In our tests of r²SCAN on nine mostly stiff crystals without moments, the gap's dE/d ln V was on average 1.0 eV from the measured one and its dE/dP 7 meV per GPa, though a soft crystal's error per GPa can be many times that."}, "notes": ["The remaining notes are on the crystal's structure and ground state.", "The gap in r²SCAN is typically 20 to 30% too narrow, by our tests."], "caution": "Some of these results are doubtful; see the notes after them.", "values": {"gap_slope_with_pressure_meV_per_GPa": null, "gap_slope_with_log_volume_eV": null, "least_direct_gap_slope_with_log_volume_eV": null, "hydrostatic_bulk_modulus_GPa": 101}, "structure": {"cell": {"a": 13.488, "b": 9.214, "c": 5.712, "beta": 105.81}, "sites": [["Sr", "4e", 0, 0.1869, 0.25], ["Ga", "8f", 0.1195, 0.4396, 0.7595], ["Ga", "8f", 0.1684, 0.0881, 0.7971], ["O", "4e", 0, 0.4651, 0.25], ["O", "8f", 0.1163, 0.0456, 0.053], ["O", "8f", 0.1205, 0.2576, 0.6466], ["O", "8f", 0.1887, 0.4375, 0.0946]], "relaxed_in": "r²SCAN", "starting_structure": "a measured one from the Crystallography Open Database"}, "ground_state": {"method": "r²SCAN", "program": "dft", "energy_above_hull_meV_per_atom": 4, "band_gap_eV": 3.21, "magnetic_order": "none"}, "notes_on_the_results": {"notes": ["With 2% less and more volume (steps of 0.02 in ln V), and the shape and atoms relaxed, the pressure changes by +2.09 and −1.97 GPa, which is a bulk modulus of 101 GPa. Each 1% of volume changes a by 0.36%, b by 0.36% and c by 0.31%, and the angles too.", "The r²SCAN gap changes by +81 meV when squeezed and by −91 meV when stretched. Those make no single slope. The squeezed side alone gives a dE/d ln V of −4.04 eV and the stretched side −4.56, and neither counts as a result.", "The least direct gap changes by +81 meV when squeezed and by −91 meV when stretched. Those make no single slope. The squeezed side alone gives a dE/d ln V of −4.04 eV and the stretched side −4.56, and neither counts as a result."]}, "run_times": {"this_property": ["r²SCAN relaxation in a fixed cell, 7 runs (24 atoms, 135 k-points): from 49 s (2 steps) to 2.2 min (7 steps) on 16 vCPUs, summing to 9.7 min.", "r²SCAN single point with band energies, 3 runs (24 atoms, 32 k-points, bands at 33 k-points): 18 to 33 s each on 16 vCPUs (Intel Xeon), summing to 82 s.", "Together these used 3.0 vCPU-hours."]}}